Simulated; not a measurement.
{"formula": "IrSn2", "space_group": "Fm-3m", "property": "relaxed structure and formation energy", "method": {"name": "r²SCAN", "program": "our DFT code", "known_error": "On alloys and other crystals with few anions or none in our tests, it missed measured formation enthalpies by 0.05 eV per atom and volumes by 1.5% on average."}, "notes": ["A learned potential took the relaxation's first steps, and DFT finished it. No distortion of lower symmetry was looked for, except any that an order of spins or orbitals brings, so the crystal may be unstable against one.", "The values with spin–orbit coupling rest on a further run, with no atom moved. All the others leave it out. In our tests on six compounds, our DFT code and VASP differed by 0.01 eV per atom on average in the coupling's effect on the formation energy.", "The hull is built from a list of measured and predicted phases of these elements, in the same method. Most of those were relaxed by a learned potential and then loosely by DFT, which in a few left the potential's cell as it was.", "In our tests the cohesive energies of 22 transition metals missed by 0.4 eV per atom on average, and a compound carries its elements' errors in proportion.", "The states at the Fermi level are averaged over about 0.1 eV.", "The formation energy is relative to fcc Ir and grey Sn.", "r²SCAN puts grey tin, the reference for Sn, about 0.1 eV per atom too far below white tin, the metal (against the real difference in Mehl et al., arXiv:2010.07168). So a metal's formation energy can be about 0.1 eV too high for each Sn atom, as our fit to measured intermetallics also finds, with a wide scatter. That changes its energy above the hull only where elemental Sn is a competing phase."], "values": {"formation_energy_eV_per_atom": -0.298, "energy_above_hull_meV_per_atom": 0, "cohesive_energy_eV_per_atom": 4.85, "band_gap_eV": 0.0, "states_at_fermi_level_per_eV_per_atom": 0.4, "unenhanced_sommerfeld_coefficient_mJ_per_K2_per_mol_of_atoms": 0.95, "density_g_per_cm3": 11.06, "volume_Å3_per_atom": 21.51, "magnetic_order": "none", "formation_energy_with_spin_orbit_eV_per_atom": -0.284, "band_gap_with_spin_orbit_eV": 0.0, "states_at_fermi_level_with_spin_orbit_per_eV_per_atom": 0.42, "dimensions_of_bonding": 3, "is_polar": false, "nearest_neighbours_Å": {"Ir–Sn": 2.76}, "neighbours": {"Ir": "8 Sn at 2.76 Å [cube]", "Sn": "4 Ir at 2.76 Å and 6 Sn at 3.18 Å"}, "lowest_mixture_of_other_formulas": [{"formula": "Ir3Sn7", "space_group": "Im-3m", "share_of_atoms": 0.714, "formation_energy_eV_per_atom": -0.246, "structure_is_from": "the Materials Project"}, {"formula": "Ir5Sn7", "space_group": "I4mm", "share_of_atoms": 0.286, "formation_energy_eV_per_atom": -0.272, "structure_is_from": "the Materials Project"}], "energy_above_that_mixture_meV_per_atom": -45}, "measured": ["Measured at an unlisted temperature: a = 6.338 Å (Wyckoff, Crystal Structures, volume 1, 1963; COD 9009019). The relaxed volume is 1.4% larger.", "Measured: band gap 0 eV (a metal, no gap).", "Measured: volume 21.22 Å³/atom (diffraction)."], "structure": {"cell": {"a": 6.367}, "sites": [["Ir", "4a", 0, 0, 0], ["Sn", "8c", 0.25, 0.25, 0.25]], "relaxed_in": "r²SCAN", "before_relaxation": {"source": "a measured one from the Crystallography Open Database", "space_group": "Fm-3m", "cell": {"a": 6.338}, "sites": [["Ir", "4a", 0, 0, 0], ["Sn", "8c", 0.25, 0.25, 0.25]]}}, "notes_on_the_results": {"notes": ["Learned potentials relaxed some other structures of this formula and put them higher, and DFT didn't calculate them, so one may still be lower. The nearest are in space groups Cmce and I4/mcm, and are estimated to lie about 25 and 105 meV per atom higher.", "The relaxed crystal is itself among the listed phases, one from the Materials Project, and the Materials Project or the COD lists a sample in its space group.", "No lower state came from starting with parallel spins."]}, "run_times": {"relaxation_and_ground_state": ["Our DFT code, r²SCAN single point, 4 runs (3 atoms): from 3 s (8×8×8 k-mesh, light settings) to 11 s (8×8×8 k-mesh, spin-polarised, light settings) on 4 vCPUs, summing to 23 s.", "Our DFT code, r²SCAN relaxation, 2 runs (3 atoms, 4 steps): 8 s (8×8×8 k-mesh) and 39 s (15×15×15 k-mesh) on 4 vCPUs.", "Our DFT code, r²SCAN single point with band energies (3 atoms, 9×9×9 k-mesh, bands at 132 k-points): 3 s on 4 vCPUs (Intel Xeon).", "Our DFT code, r²SCAN single point with density of states (3 atoms, 13×13×13 k-mesh): 6 s on 4 vCPUs (Intel Xeon).", "Our DFT code, r²SCAN+SOC single point with density of states (3 atoms, 13×13×13 k-mesh): 17 s on 16 vCPUs (AMD EPYC).", "Together these used 9.8 vCPU-minutes."]}}